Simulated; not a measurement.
{"formula": "AlN", "space_group": "P6_3mc", "property": "a dopant's or impurity's charge states, levels and formation energy", "of": {"defect": "interstitial Ru"}, "series": ["Guests between the atoms in AlN (P6_3mc)", "Ru between the atoms in different crystals"], "results": {"r²SCAN": {"method": {"name": "r²SCAN supercell at one k-point, searched from several starting structures in PBEsol, corrected for its size, and set against HSE06's band edges, with the energies of the states that are stable or nearly so from a larger supercell of 156 atoms", "program": "VASP 6.6.1 for the supercells and the alignment of the band edges, and our DFT code for the host's permittivities, gap in HSE06 and competing phases, with our own scripts for the search, the relaxations and the size correction", "known_error": "As it's run here, against 10 measured levels of interstitials (all in Si or Ge), this method was 0.08 eV off on average, or 7% of the gap (18% at worst), where guessing mid-gap is 27% off. Any that it didn't find in the gap (2) count as at its edge. That passed our mark. As it's run here, against 33 measured levels of 4d and 5d metals on a site (21 in Si or Ge), this method was 0.18 eV off on average, or 14% of the gap (35% at worst), and mostly too high, where guessing mid-gap is 26% off. Any that it didn't find in the gap (5) count as at its edge. That passed our mark. The tests of the method as it's run here weren't blind: the calculation, and our rules for which values count, were refined after results on those cases had been seen, though nothing was fitted to them. Formation energies were checked only for 8 interstitial 3d metals in Si, and were 0.43 eV (16%) from measured ones on average, and mostly too low.", "formation_energies": "They are VASP's, all lowered by 0.11 eV, which is our DFT code's difference from it on single points at a charge of +2, each with its own elements. That is because VASP's PAW files here are lighter."}, "values": {"host_band_gap_in_HSE06_eV": 5.6, "stable_charges": [3, 2, 1, 0, -1, -2], "transition_levels": [{"charges": "+3/+2", "above_valence_band_eV": 0.71, "below_conduction_band_eV": 4.89}, {"charges": "+2/+1", "above_valence_band_eV": 3.49, "below_conduction_band_eV": 2.11}, {"charges": "+1/0", "above_valence_band_eV": 3.78, "below_conduction_band_eV": 1.81}, {"charges": "0/-1", "above_valence_band_eV": 4.24, "below_conduction_band_eV": 1.36}, {"charges": "-1/-2", "above_valence_band_eV": 4.97, "below_conduction_band_eV": 0.63}], "formation_energy_with_fermi_level_at_valence_band_top_eV": {"+4": 2.08, "+3": 1.56, "+2": 2.27, "+1": 5.76, "0": 9.54, "-1": 13.78, "-2": 18.75, "-3": 25.29}, "formation_energy_with_fermi_level_in_mid_gap_eV": 7.87, "growth_for_these_energies": {"favours_the_defect": "most", "chemical_potentials_from_elements_at_0_K_eV": {"Ru": 0.0}, "in_equilibrium_with": ["elemental Ru"]}, "unpaired_electrons": {"+3": 1, "+2": 0, "+1": 1, "0": 2, "-1": 1, "-2": 0}, "capture_of_a_carrier": {"charge_before": 1, "captures": "hole", "zero_phonon_line_eV": 3.49, "relaxation_energy_eV": 1.27, "mean_phonon_energy_meV": null, "huang_rhys_factor": null, "classical_barrier_to_nonradiative_capture_eV": null, "emission_peak_if_radiative_eV": 2.22, "emission_width_at_300_K_eV": null}}, "bader_charges": {"method": "Bader's partition of r²SCAN's density in our DFT code, on VASP's structures and spins, in units of e. They are usually much smaller than formal charges.", "by_the_cell's_charge": {"+3": {"guest": 0.69, "nearest_neighbours": [{"element": "Al", "count": 3, "mean_charge": 2.5, "in_the_perfect_crystal": 2.5}, {"element": "N", "count": 6, "mean_charge": -2.22, "in_the_perfect_crystal": -2.5}]}, "+2": {"guest": 0.35, "nearest_neighbours": [{"element": "Al", "count": 6, "mean_charge": 2.5, "in_the_perfect_crystal": 2.5}, {"element": "N", "count": 6, "mean_charge": -2.29, "in_the_perfect_crystal": -2.5}]}, "+1": {"guest": -0.07, "nearest_neighbours": [{"element": "Al", "count": 6, "mean_charge": 2.49, "in_the_perfect_crystal": 2.5}, {"element": "N", "count": 6, "mean_charge": -2.35, "in_the_perfect_crystal": -2.5}]}, "0": {"guest": -0.52, "nearest_neighbours": [{"element": "Al", "count": 5, "mean_charge": 2.48, "in_the_perfect_crystal": 2.5}, {"element": "N", "count": 5, "mean_charge": -2.38, "in_the_perfect_crystal": -2.5}]}, "−1": {"guest": -1.05, "nearest_neighbours": [{"element": "Al", "count": 2, "mean_charge": 2.46, "in_the_perfect_crystal": 2.5}, {"element": "N", "count": 3, "mean_charge": -2.36, "in_the_perfect_crystal": -2.5}]}, "−2": {"guest": -1.65, "nearest_neighbours": [{"element": "Al", "count": 3, "mean_charge": 2.46, "in_the_perfect_crystal": 2.5}, {"element": "N", "count": 2, "mean_charge": -2.37, "in_the_perfect_crystal": -2.5}]}}}, "second_code": {"method": "Our DFT code repeated the stable states in r²SCAN as single points on VASP's structures and spins, with its own PAW files and its own energies of the elements. It then searched each for a lower electronic state, with the spin free and the atoms held. The structures, the band edges, any change in a larger supercell and any hydrogen-like estimate are taken from the first calculation, so those aren't checked.", "levels_above_valence_band": {"(+3/+2)": {"VASP_eV": 0.71, "dft_eV": 0.69, "difference_as_percent_of_the_gap": -0.3}, "(+2/+1)": {"VASP_eV": 3.49, "dft_eV": 3.5, "difference_as_percent_of_the_gap": 0.3}, "(+1/0)": {"VASP_eV": 3.78, "dft_eV": 3.73, "difference_as_percent_of_the_gap": -0.9}, "(0/−1)": {"VASP_eV": 4.24, "dft_eV": 4.25, "difference_as_percent_of_the_gap": 0.3}, "(−1/−2)": {"VASP_eV": 4.97, "dft_eV": 4.94, "difference_as_percent_of_the_gap": -0.4}}, "formation_energy_from_the_elements_in_mid_gap": {"VASP_eV": 7.97, "dft_eV": 7.87, "difference_as_percent": -1.3}, "search_by_charge": {"+3": "It found no state more than 0.05 eV lower.", "+2": "It found no state more than 0.05 eV lower.", "+1": "It found no state more than 0.05 eV lower.", "0": "It found no state more than 0.05 eV lower.", "−1": "It found no state more than 0.05 eV lower.", "−2": "It found no state more than 0.05 eV lower."}}, "g0w0": {"method": "Our DFT code ran G₀W₀ from r²SCAN, without spin–orbit coupling, on the host's own cell, with a k-mesh of 5×5×3, and on the defect's closed shells, with the supercell's 64 sites and one k-point. A closed shell's quasiparticle gives the level with the atoms held, and our own code corrects that for the cell's size, taking its charge as a point. VASP's energy of the relaxation that follows is added where an electron leaves, and subtracted where one arrives. A level that takes several electrons at once is the mean of its steps. These levels weren't converged in the cell's size or checked against measurements, and a d or f level can depend strongly on the functional from which G₀W₀ starts.", "host's_gap_eV": 6.4, "levels": {"(+3/+2)": {"r²SCAN's_level_as_percent_of_HSE06's_gap": 13, "G₀W₀'s_level_above_its_valence_band_eV": 0.84, "as_percent_of_its_gap": 13, "steps": [{"from_charge": 2, "to_charge": 3, "G₀W₀'s_level_with_the_atoms_held_eV": -0.1, "r²SCAN's_relaxation_energy_in_the_first_supercell_eV": 0.8, "change_in_a_larger_supercell_eV": 0.13}]}, "(+2/+1)": {"r²SCAN's_level_as_percent_of_HSE06's_gap": 62, "G₀W₀'s_level_above_its_valence_band_eV": 3.64, "as_percent_of_its_gap": 57, "steps": [{"from_charge": 2, "to_charge": 1, "G₀W₀'s_level_with_the_atoms_held_eV": 4.61, "r²SCAN's_relaxation_energy_in_the_first_supercell_eV": 1.21, "change_in_a_larger_supercell_eV": 0.24}]}, "(−1/−2)": {"r²SCAN's_level_as_percent_of_HSE06's_gap": 89, "G₀W₀'s_level_above_its_valence_band_eV": 5.37, "as_percent_of_its_gap": 84, "steps": [{"from_charge": -2, "to_charge": -1, "G₀W₀'s_level_with_the_atoms_held_eV": 4.26, "r²SCAN's_relaxation_energy_in_the_first_supercell_eV": 0.93, "change_in_a_larger_supercell_eV": 0.18}]}}}}, "HSE06": {"method": {"name": "HSE06 supercell at one k-point, with the atoms relaxed from where r²SCAN left them after a search in PBEsol, and corrected for its size, with r²SCAN's changes of energy in a larger supercell of 156 atoms", "program": "Our DFT code, after the semilocal runs in VASP 6.6.1, with our own scripts for the search, the relaxations and the size correction", "known_error": "As it's run here, against 9 measured levels of interstitials (all in Si or Ge), this method was 0.13 eV off on average, or 12% of the gap (28% at worst), where guessing mid-gap is 26% off. Any that it didn't find in the gap (2) count as at its edge. That missed our pass mark, since it lacked over a fifth of the levels. It gave no value for 1 more. As it's run here, against 33 measured levels of 4d and 5d metals on a site (21 in Si or Ge), this method was 0.12 eV off on average, or 10% of the gap (32% at worst), and mostly too high, where guessing mid-gap is 26% off. Any that it didn't find in the gap (6) count as at its edge. That passed our mark. The tests of the method as it's run here weren't blind: the calculation, and our rules for which values count, were refined after results on those cases had been seen, though nothing was fitted to them."}, "values": {"host_band_gap_eV": 5.6, "stable_charges": [3, 2, 1, 0, -1, -2], "transition_levels": [{"charges": "+3/+2", "above_valence_band_eV": 0.43, "below_conduction_band_eV": 5.17}, {"charges": "+2/+1", "above_valence_band_eV": 3.44, "below_conduction_band_eV": 2.15}, {"charges": "+1/0", "above_valence_band_eV": 3.76, "below_conduction_band_eV": 1.84}, {"charges": "0/-1", "above_valence_band_eV": 4.23, "below_conduction_band_eV": 1.37}, {"charges": "-1/-2", "above_valence_band_eV": 4.93, "below_conduction_band_eV": 0.67}], "capture_of_a_carrier": {"charge_before": 1, "captures": "hole", "zero_phonon_line_eV": 3.44, "relaxation_energy_eV": 1.33, "mean_phonon_energy_meV": null, "huang_rhys_factor": null, "classical_barrier_to_nonradiative_capture_eV": null, "emission_peak_if_radiative_eV": 2.11, "emission_width_at_300_K_eV": null}}}, "DD-RSH-CAM": {"method": {"name": "DD-RSH-CAM supercell at one k-point, with the atoms relaxed from where r²SCAN left them after a search in PBEsol, and corrected for its size, with r²SCAN's changes of energy in a larger supercell of 156 atoms", "program": "Our DFT code, after the semilocal runs in VASP 6.6.1, with our own scripts for the search, the relaxations and the size correction", "known_error": "As it's run here, against 9 measured levels of interstitials (all in Si or Ge), this method was 0.23 eV off on average, or 20% of the gap (54% at worst), and mostly too high, where guessing mid-gap is 26% off. Any that it didn't find in the gap (2) count as at its edge. That missed our pass mark, since it lacked over a fifth of the levels. It gave no value for 1 more. As it's run here, against 31 measured levels of 4d and 5d metals on a site (21 in Si or Ge), this method was 0.17 eV off on average, or 13% of the gap (32% at worst), and mostly too high, where guessing mid-gap is 25% off. Any that it didn't find in the gap (6) count as at its edge. That passed our mark. It gave no value for 2 more. The tests of the method as it's run here weren't blind: the calculation, and our rules for which values count, were refined after results on those cases had been seen, though nothing was fitted to them."}, "values": {"host_band_gap_eV": 6.4, "stable_charges": [3, 2, 1, 0, -1, -2], "transition_levels": [{"charges": "+3/+2", "above_valence_band_eV": 0.94, "below_conduction_band_eV": 5.46}, {"charges": "+2/+1", "above_valence_band_eV": 3.89, "below_conduction_band_eV": 2.51}, {"charges": "+1/0", "above_valence_band_eV": 4.32, "below_conduction_band_eV": 2.07}, {"charges": "0/-1", "above_valence_band_eV": 5.17, "below_conduction_band_eV": 1.23}, {"charges": "-1/-2", "above_valence_band_eV": 5.66, "below_conduction_band_eV": 0.73}], "capture_of_a_carrier": {"charge_before": 1, "captures": "hole", "zero_phonon_line_eV": 3.89, "relaxation_energy_eV": 1.39, "mean_phonon_energy_meV": null, "huang_rhys_factor": null, "classical_barrier_to_nonradiative_capture_eV": null, "emission_peak_if_radiative_eV": 2.5, "emission_width_at_300_K_eV": null}}}}, "agreement": "The functionals r²SCAN, HSE06 and DD-RSH-CAM agree that this defect can turn positive (a donor level) or negative (an acceptor level), and that it is stable at a charge of +3, +2, +1, 0, −1 and −2. A level counts here however deep it is, and needn't dope the crystal. Of the levels that can be compared, (+3/+2) differs most: r²SCAN, HSE06 and DD-RSH-CAM put it 13%, 8% and 15% of the way up their gaps, and differ by 7% of the gap. These results aren't independent: the hybrids start from r²SCAN's structures and spins, or from each other's, and try no other charge, and r²SCAN takes HSE06's band edges.", "formation_energy_from_the_elements_in_mid_gap": {"about": "The guest comes from its element at 0 K, and any atom that it replaces returns to its own, so no compound limits their chemical potentials. The Fermi level is in the middle of HSE06's gap, and each method has its own lowest charge there. The elements have r²SCAN's structures and magnetic orders in each method, but for weak moments and moves worth under 0.05 eV, and any change that r²SCAN found in a larger supercell is added in each. Unless it's noted otherwise, the r²SCAN and rev-vdW-DF2 values are VASP's, shifted by our DFT code's difference from it on single points in r²SCAN. The HSE06 value comes from the same code and supercells as its levels, with no dispersion forces. The rev-vdW-DF2 value comes from single points in VASP on r²SCAN's structures and spins, at each charge within 0.5 eV of the lowest in r²SCAN. HSE06's and rev-vdW-DF2's formation energies haven't been checked against measurements. HSE06's value rests on elemental Ru, and a hybrid is poorly suited to a metal with partly filled d bands.", "r²SCAN": {"program": "VASP, shifted towards our DFT code", "charge": 2, "energy_eV": 7.87}, "HSE06": {"program": "our DFT code", "charge": 2, "energy_eV": 7.21, "by_charge_with_fermi_level_at_valence_band_top_eV": {"+3": 1.18, "+2": 1.61, "+1": 5.05, "0": 8.81, "−1": 13.04, "−2": 17.96}}, "rev-vdW-DF2": {"program": "VASP, shifted towards our DFT code", "charge": 2, "energy_eV": 7.98}, "agreement": {"on_the_sign": "they agree", "spread_eV": 0.77, "spread_as_percent_of_the_mean_size": 10}}, "explaining_quantities": {"about": "These are for the first supercell, and the charges that came out stable, except those whose energy is only an estimate. Each functional relaxes from the last one's structure, and stops once it's predicted to gain under 8 meV more (16 in r²SCAN, after its first step), so distances may be a few hundredths of an Å off its own minimum, or still the last one's. One k-point can split bonds that should be equal, by as much as 6% for a soft centre in a narrow gap, and so a splitting of that size doesn't show a real distortion. A guest's move off its site may be false too. Orbitals are Kohn–Sham ones at the supercell's one k-point, which misses the band edges, and count from that functional's own valence-band top with no correction for the cell's charge, so they aren't transition levels. The nearest atoms needn't all be bonded.", "host_band_edges_on_r²SCAN's_structure_with_the_mean_potentials_aligned": {"r²SCAN": {"valence_band_top_eV": 0.0, "conduction_band_bottom_eV": 4.91}, "HSE06": {"valence_band_top_eV": -0.65, "conduction_band_bottom_eV": 4.95}}, "host_static_permittivity_in_r²SCAN_principal_values": [7.8, 7.8, 9.2], "r²SCAN": {"moments_and_shares": "within VASP's atomic spheres", "by_charge": {"+3": {"nearest_atoms_Å": {"N": [2.02, 2.16, 2.16, 2.2, 2.2, 2.31], "Al": [2.3, 2.3, 2.38]}, "largest_move_of_a_host_atom_Å": 0.84, "the_cell's_moment_μB": 1, "moment_on_the_guest_μB": 0.63, "highest_filled_orbital": {"eV": 0.27, "percent_on_the_guest": 60}, "lowest_empty_orbital": {"eV": 1.16, "percent_on_the_guest": 69}}, "+2": {"nearest_atoms_Å": {"N": [2.15, 2.15, 2.15, 2.2, 2.2, 2.2], "Al": [2.23, 2.23, 2.24, 2.59, 2.59, 2.6]}, "largest_move_of_a_host_atom_Å": 0.3, "the_cell's_moment_μB": 0, "highest_filled_orbital": {"eV": 0.78, "percent_on_the_guest": 74}, "lowest_empty_orbital": {"eV": 3.93, "percent_on_the_guest": 70}}, "+1": {"nearest_atoms_Å": {"N": [2.24, 2.25, 2.25, 2.26, 2.28, 2.64], "Al": [2.3, 2.31, 2.32, 2.5, 2.52, 2.73]}, "largest_move_of_a_host_atom_Å": 0.86, "the_cell's_moment_μB": 1, "moment_on_the_guest_μB": 0.74, "highest_filled_orbital": {"eV": 2.45, "percent_on_the_guest": 69}, "lowest_empty_orbital": {"eV": 3.68, "percent_on_the_guest": 73}}, "0": {"nearest_atoms_Å": {"N": [2.18, 2.33, 2.35, 2.43, 2.44], "Al": [2.23, 2.4, 2.4, 2.42, 2.44]}, "largest_move_of_a_host_atom_Å": 0.9, "the_cell's_moment_μB": 2, "moment_on_the_guest_μB": 1.51, "highest_filled_orbital": {"eV": 2.66, "percent_on_the_guest": 72}, "lowest_empty_orbital": {"eV": 3.93, "percent_on_the_guest": 77}}, "-1": {"nearest_atoms_Å": {"N": [1.97, 2.29, 2.38], "Al": [2.15, 2.38, 2.44]}, "largest_move_of_a_host_atom_Å": 1.11, "the_cell's_moment_μB": 1, "moment_on_the_guest_μB": 0.72, "highest_filled_orbital": {"eV": 2.62, "percent_on_the_guest": 71}, "lowest_empty_orbital": {"eV": 4.02, "percent_on_the_guest": 78}}, "-2": {"nearest_atoms_Å": {"N": [2.07, 2.17], "Al": [2.16, 2.22, 2.39, 2.58]}, "largest_move_of_a_host_atom_Å": 1.01, "the_cell's_moment_μB": 0, "highest_filled_orbital": {"eV": 2.98, "percent_on_the_guest": 76}, "lowest_empty_orbital": {"eV": 5.49, "percent_on_the_guest": 29}}}}, "HSE06": {"moments_and_shares": "Hirshfeld's and Voronoi's, in our DFT code", "by_charge": {"+3": {"nearest_atoms_Å": {"N": [2.0, 2.14, 2.14, 2.17, 2.18, 2.29], "Al": [2.3, 2.31, 2.39]}, "largest_move_of_a_host_atom_Å": 0.85, "the_cell's_moment_μB": 1, "moment_on_the_guest_μB": 0.63, "highest_filled_orbital": {"eV": 0.16, "percent_on_the_guest": 39}, "lowest_empty_orbital": {"eV": 2.25, "percent_on_the_guest": 55}}, "+2": {"nearest_atoms_Å": {"N": [2.14, 2.14, 2.14, 2.17, 2.17, 2.18], "Al": [2.23, 2.23, 2.23, 2.6, 2.6, 2.62]}, "largest_move_of_a_host_atom_Å": 0.3, "the_cell's_moment_μB": 0, "highest_filled_orbital": {"eV": 0.62, "percent_on_the_guest": 55}, "lowest_empty_orbital": {"eV": 5.21, "percent_on_the_guest": 52}}, "+1": {"nearest_atoms_Å": {"N": [2.22, 2.22, 2.24, 2.24, 2.27, 2.62], "Al": [2.31, 2.31, 2.32, 2.5, 2.52, 2.71]}, "largest_move_of_a_host_atom_Å": 0.86, "the_cell's_moment_μB": 1, "moment_on_the_guest_μB": 0.7, "highest_filled_orbital": {"eV": 2.41, "percent_on_the_guest": 51}, "lowest_empty_orbital": {"eV": 5.06, "percent_on_the_guest": 57}}, "0": {"nearest_atoms_Å": {"N": [2.17, 2.32, 2.35, 2.4, 2.4], "Al": [2.25, 2.39, 2.4, 2.42, 2.44]}, "largest_move_of_a_host_atom_Å": 0.9, "the_cell's_moment_μB": 2, "moment_on_the_guest_μB": 1.43, "highest_filled_orbital": {"eV": 2.7, "percent_on_the_guest": 56}, "lowest_empty_orbital": {"eV": 5.13, "percent_on_the_guest": 51}}, "-1": {"nearest_atoms_Å": {"N": [1.95, 2.28, 2.37], "Al": [2.15, 2.38, 2.44]}, "largest_move_of_a_host_atom_Å": 1.1, "the_cell's_moment_μB": 1, "moment_on_the_guest_μB": 0.68, "highest_filled_orbital": {"eV": 2.71, "percent_on_the_guest": 50}, "lowest_empty_orbital": {"eV": 5.2, "percent_on_the_guest": 49}}, "-2": {"nearest_atoms_Å": {"N": [2.04, 2.14], "Al": [2.16, 2.22, 2.39]}, "largest_move_of_a_host_atom_Å": 0.99, "the_cell's_moment_μB": 0, "highest_filled_orbital": {"eV": 3.09, "percent_on_the_guest": 48}, "lowest_empty_orbital": {"eV": 6.26, "percent_on_the_guest": 10}}}}, "DD-RSH-CAM": {"moments_and_shares": "Hirshfeld's and Voronoi's, in our DFT code", "by_charge": {"+3": {"nearest_atoms_Å": {"N": [2.0, 2.13, 2.14, 2.17, 2.17, 2.29], "Al": [2.3, 2.3, 2.39]}, "largest_move_of_a_host_atom_Å": 0.86, "the_cell's_moment_μB": 1, "moment_on_the_guest_μB": 0.69, "highest_filled_orbital": {"eV": 0.0, "percent_on_the_guest": 34}, "lowest_empty_orbital": {"eV": 3.5, "percent_on_the_guest": 57}}, "+2": {"nearest_atoms_Å": {"N": [2.13, 2.14, 2.14, 2.18, 2.18, 2.18], "Al": [2.22, 2.23, 2.23, 2.6, 2.6, 2.61]}, "largest_move_of_a_host_atom_Å": 0.3, "the_cell's_moment_μB": 0, "highest_filled_orbital": {"eV": 0.34, "percent_on_the_guest": 51}, "lowest_empty_orbital": {"eV": 6.45, "percent_on_the_guest": 51}}, "+1": {"nearest_atoms_Å": {"N": [2.22, 2.23, 2.24, 2.24, 2.29, 2.6], "Al": [2.31, 2.31, 2.31, 2.5, 2.51, 2.7]}, "largest_move_of_a_host_atom_Å": 0.84, "the_cell's_moment_μB": 1, "moment_on_the_guest_μB": 0.74, "highest_filled_orbital": {"eV": 2.12, "percent_on_the_guest": 48}, "lowest_empty_orbital": {"eV": 6.3, "percent_on_the_guest": 56}}, "0": {"nearest_atoms_Å": {"N": [2.19, 2.34, 2.36, 2.38, 2.39], "Al": [2.25, 2.37, 2.38, 2.41, 2.43]}, "largest_move_of_a_host_atom_Å": 0.88, "the_cell's_moment_μB": 2, "moment_on_the_guest_μB": 1.5, "highest_filled_orbital": {"eV": 2.48, "percent_on_the_guest": 53}, "lowest_empty_orbital": {"eV": 6.6, "percent_on_the_guest": 42}}, "-1": {"nearest_atoms_Å": {"N": [1.95, 2.28, 2.38], "Al": [2.14, 2.36, 2.43]}, "largest_move_of_a_host_atom_Å": 1.09, "the_cell's_moment_μB": 1, "moment_on_the_guest_μB": 0.74, "highest_filled_orbital": {"eV": 2.95, "percent_on_the_guest": 52}, "lowest_empty_orbital": {"eV": 6.55, "percent_on_the_guest": 43}}, "-2": {"nearest_atoms_Å": {"N": [2.03, 2.13], "Al": [2.14, 2.2, 2.38]}, "largest_move_of_a_host_atom_Å": 0.98, "the_cell's_moment_μB": 0, "highest_filled_orbital": {"eV": 3.33, "percent_on_the_guest": 43}, "lowest_empty_orbital": {"eV": 7.24, "percent_on_the_guest": 7}}}}}, "structure": {"host": {"relaxed_in": "r²SCAN", "relaxed_by": "our DFT code", "cell": {"a": 3.107, "c": 4.979}, "sites": [["Al", "2b", "1/3", "2/3", 0], ["N", "2b", "1/3", "2/3", 0.3816]], "starting_structure": "a measured one from the Crystallography Open Database"}, "defect_in_r²SCAN": {"supercell_vectors_Å": [[7.768, 2.691, -4.979], [-1.554, 8.072, -4.979], [7.768, 2.691, 4.979]], "the_16_nearest_atoms_from_the_guest_by_charge_Å": {"+3": [["N", 0.01, -1.55, 1.3], ["N", -1.53, 1.04, 1.11], ["N", 1.55, 1.03, 1.11], ["N", 1.57, -0.69, -1.38], ["N", -1.56, -0.69, -1.38], ["Al", -1.75, 1.18, -0.9], ["Al", 1.75, 1.18, -0.9], ["N", 0.0, 1.89, -1.32], ["Al", 0.01, -1.76, -1.6], ["Al", -1.64, -0.77, 1.86], ["Al", 1.66, -0.77, 1.86], ["Al", 0.02, 2.01, 1.79], ["Al", 3.12, -1.63, -0.74], ["Al", -3.12, -1.64, -0.76], ["N", -3.1, -1.62, 1.13], ["N", 3.13, -1.63, 1.15]], "+2": [["N", -1.57, 0.91, 1.14], ["N", 0.01, -1.82, 1.14], ["N", 1.59, 0.9, 1.14], ["N", 1.54, -0.89, -1.3], ["N", -1.53, -0.89, -1.31], ["N", 0.0, 1.77, -1.31], ["Al", 0.01, -2.06, -0.87], ["Al", 1.79, 1.02, -0.87], ["Al", -1.79, 1.03, -0.87], ["Al", -1.6, -0.93, 1.81], ["Al", 0.01, 1.85, 1.81], ["Al", 1.62, -0.94, 1.81], ["Al", 3.12, -1.8, -0.72], ["Al", 0.01, 3.6, -0.73], ["Al", -3.11, -1.81, -0.73], ["Al", -1.54, -0.89, -3.24]], "+1": [["N", 1.57, 1.2, 1.07], ["N", -1.6, -0.52, -1.49], ["N", -1.56, 1.22, 1.07], ["N", 1.61, -0.53, -1.49], ["N", 0.01, -1.5, 1.72], ["Al", 0.01, -1.57, -1.68], ["Al", 1.63, 1.34, -0.94], ["Al", -1.63, 1.35, -0.94], ["Al", -1.62, -0.59, 1.81], ["Al", 1.64, -0.6, 1.81], ["N", 0.01, 2.19, -1.48], ["Al", 0.02, 2.14, 1.69], ["Al", -3.1, -1.45, -0.82], ["Al", 3.11, -1.45, -0.82], ["N", -3.11, -1.45, 1.08], ["N", 3.12, -1.46, 1.08]], "0": [["N", -0.02, 1.27, 1.78], ["Al", -0.01, 1.33, -1.78], ["N", 1.63, 0.27, -1.64], ["N", -1.66, 0.29, -1.64], ["Al", -1.6, -1.51, -0.94], ["Al", 1.59, -1.54, -0.94], ["Al", 1.63, 0.32, 1.76], ["N", -1.62, -1.48, 1.05], ["N", 1.6, -1.51, 1.05], ["Al", -1.66, 0.33, 1.76], ["N", -0.02, -2.4, -1.52], ["Al", -0.02, -2.35, 1.61], ["Al", 3.07, 1.19, -0.89], ["Al", -3.11, 1.2, -0.89], ["N", 3.11, 1.21, 1.02], ["Al", -0.02, 3.07, 1.7]], "-1": [["N", 0.07, -0.63, 1.87], ["Al", 0.08, -0.87, -1.97], ["N", -1.5, 0.31, -1.71], ["Al", -1.6, 0.37, 1.72], ["N", 1.65, 0.28, -1.69], ["Al", 1.7, 0.35, 1.71], ["Al", -1.41, 2.03, -0.86], ["Al", 1.53, 2.0, -0.85], ["N", -1.55, 2.2, 1.09], ["N", 1.68, 2.14, 1.08], ["Al", 0.07, -2.44, 1.68], ["Al", -2.95, -0.58, -0.88], ["N", 0.09, -2.69, -1.83], ["Al", 3.12, -0.6, -0.9], ["N", -3.1, -0.58, 1.04], ["N", 0.07, 2.99, -1.53]], "-2": [["N", 0.84, 0.03, 1.89], ["Al", 1.03, 0.02, -1.89], ["N", -0.79, 0.9, -1.81], ["Al", -0.85, 1.05, 1.76], ["Al", -2.22, -0.03, -0.89], ["Al", 0.81, -1.8, 1.66], ["N", -2.42, 0.02, 1.14], ["Al", -0.67, -2.46, -0.87], ["Al", -0.67, 2.53, -0.83], ["N", 0.92, -1.91, -1.78], ["N", -0.73, -2.73, 1.07], ["Al", 2.39, 0.92, 1.66], ["N", -0.79, 2.84, 1.11], ["Al", -2.26, -1.78, 1.6], ["N", -2.32, -1.8, -1.57], ["N", 2.61, 0.99, -1.81]]}}}, "notes": {"on all the methods": ["Charges from +4 to −4 were calculated, in a supercell of 64 atoms whose images lie 9.6 Å apart. There, at one mean-value k-point, away from Γ, VASP relaxed 137 defect structures with PBEsol, and then, with r²SCAN, the best at each charge that the defect held. A relaxation stops, often at its first step in the second functional, once it is predicted to gain under 4 meV more in the first or 8 meV in the second (16 after its first step), and that gain is counted. One that runs out of steps may have up to 50 meV left. The size correction (after Kumagai and Oba) uses a static permittivity of 7.8 to 9.2 by axis. Of the structures in PBEsol, 84 began from random places, at charges of +4, +3, +2, +1, 0, −1 and −2. Where PBEsol left other forms near the best there, the lowest few were relaxed in r²SCAN too. Last, nine in PBEsol began from the best structure of a nearby charge. That stage, with its finds carried to nearby charges, lowered the first supercell's own state by 0.06 eV at +3, 0.05 eV at +2, 0.28 eV at +1, 0.53 eV at 0, 0.50 eV at −1, 0.61 eV at −2 and 0.48 eV at −3. Since the first supercell's size can decide between close structures, four more of them, at charges of 0, −1 and −2, were relaxed in r²SCAN in a larger one too. No clearly lower state came of that.", "Only its likeliest places and some random ones were calculated, so a lower one may have been missed.", "A guest that takes a host atom's site, and leaves that atom between the others, can count as this defect too, but the search often misses such forms. The values aren't compared with those of the two as separate defects, which may cost less.", "At a charge of −2 the larger supercell changed the energy by far more than is usual, so the two cells may have relaxed to different structures, and the energies and levels there are less sure.", "Only the nearest neighbours are listed, so longer bonds may be left out.", "Every value leaves out spin–orbit coupling, which in r²SCAN hardly changes the host's gap.", "The host was relaxed with its symmetry kept. On a coarser k-mesh that both codes took, VASP's gap with the supercell's PAW files differs from our DFT code's in HSE06 by −0.013 eV (−0.2%), and in DD-RSH-CAM by −0.056 eV (−0.9%). The conduction-band bottom is set by our DFT code's gap, so depths below it from VASP's cells would change by as much against VASP's own.", "DD-RSH-CAM's share of exact exchange comes from the electronic permittivity in r²SCAN, and wasn't made self-consistent. Fitted to the screening in the random-phase approximation on r²SCAN's bands, its inverse range is 1.43 Å⁻¹.", "The search can still miss a lower structure. In 91 settled defects of a random sample, twelve further random starting structures at each charge that they held lowered the least energy at some Fermi level by over 0.1 eV in 11, in r²SCAN's first supercell. The median of those falls was 0.4 eV (17% of the gap), and the largest 1.9 eV. Counting unstable charges too, 27 of 424 states fell by over 0.1 eV. This record's values include no such further random structures.", "At a charge of +3, +2, +1 and −3, the stage with random starts replaced the search's earlier state, for a gain of under 0.5 eV. That earlier state didn't go on to any larger supercell or hybrid, where it could be the lower. ", "To scale any error here, 0.1 eV is 1.8% of this crystal's gap in HSE06. The tests and other runs of ours that the methods' notes cite mostly used earlier builds of the programs."], "on r²SCAN": ["Aligned by the mean electrostatic potential, HSE06's valence-band top lies 0.65 eV below r²SCAN's, and its conduction-band bottom 0.04 eV above r²SCAN's, whose gap is 4.91 eV with the supercell's settings. Unless it is said below, a deep level stays put while those edges move, so its depth changes by that edge's shift.", "With r²SCAN, VASP also relaxed the states that are stable or nearly so in a larger supercell, of 156 atoms whose images lie 12.3 Å apart, and corrected them likewise. That changed their energies by −0.17 eV at +3, −0.04 eV at +2, +0.20 eV at +1, +0.30 eV at 0, +0.45 eV at −1 and +0.63 eV at −2. The results include those changes, while the structures are the first cell's. Any other charge takes the change of the nearest one that was repeated. Counting from the valence-band top, the first cell alone gave (+3/+2) at 0.58 eV; (+2/+1) at 3.25 eV; (+1/0) at 3.68 eV; (0/−1) at 4.09 eV; (−1/−2) at 4.79 eV. A still larger cell might move (+3/+2), (+2/+1), (0/−1) and (−1/−2) by up to as much again, either way.", "At a charge of +2, it has 6 N at 2.15 to 2.20 Å and 6 Al at 2.23 to 2.60 Å. At a charge of +1, with one unpaired electron and 80% of the atoms' spin on one Ru, it has 6 N at 2.24 to 2.64 Å and 6 Al at 2.30 to 2.73 Å, and one Al atom has moved 0.9 Å away from it. At a charge of +3, with one unpaired electron and 70% of the atoms' spin on one Ru, it has 6 N at 2.02 to 2.31 Å and 3 Al at 2.30 to 2.38 Å, and one Al atom has moved 0.8 Å away from it. At a charge of 0, with two unpaired electrons and 81% of the atoms' spin on one Ru, it has 5 N at 2.18 to 2.44 Å and 5 Al at 2.23 to 2.44 Å, and one Al atom has moved 0.9 Å away from it. At a charge of −1, with one unpaired electron and 80% of the atoms' spin on one Ru, it has 3 N at 1.97 to 2.38 Å and 2 Al at 2.15 to 2.38 Å, and one Al atom has moved 1.1 Å away from it.", "At a charge of +1 the defect can capture a hole from the valence-band top, which frees 3.49 eV. The atoms then move, by 6.5 amu^½ Å in mass-weighted distance, and give 1.27 eV to phonons, so the emission peaks at 2.22 eV. That relaxation includes its change of −0.10 eV from the first supercell to the larger one in r²SCAN, since that cell changed the two charges' energies unequally. Of the first supercell's 1.37 eV, 0.19 eV is the correction for the cell's size, mostly for the ions' polarisation beyond it. The motion and its forces are only those within the cell. Any error in HSE06's gap passes into these energies. So this capture's relaxation probably includes a step from one well to another, which one pair of parabolas doesn't describe, and no phonon energy, Huang–Rhys factor, barrier or width is given. This isn't the light of a transition within Ru's own d or f shells, which wasn't calculated. In our tests of an earlier version of this method in GaN, emission peaks were 0.15 to 0.9 eV too low, or 4 to 26% of its gap.", "Where Ru has a partly filled d or f shell, its levels are less sure, since r²SCAN misplaces such a shell.", "With the Fermi level at the valence-band top, the formation energy is 31.26 eV at a charge of −4. By these runs that charge is never stable, and in a larger cell the defect may not keep it.", "The size correction reaches 5.4 eV in the first supercell, so the energy at a charge of +4, +3 and +2 is less sure. Its structure at a charge of −2 isn't described here, and may differ by bonds that are broken or made. HSE06 often makes so wide a gap too narrow, by a few tenths of an eV or, in the widest, by over 2 eV, so levels may lie further from one edge or both than is given, and one just inside the true gap may be missed. The edges' error also passes into the formation energies of charged states, and of those with a shallow or localised carrier.", "The chemical potentials rest on energies at 0 K in r²SCAN, by our DFT code, of the elements, the host and any competing phases, each relaxed within its symmetry and searched for lower magnetic states in small cells. Those phases were picked from lists of known and predicted crystals by earlier calculations and learned potentials' estimates, so one may have been missed. Unmeasured cells that seem to be only the host with a little of the guest weren't counted."], "on HSE06": ["Our DFT code then relaxed the perfect cell and ten of the defect's structures in HSE06, on the same lattice. The perfect cell's atoms hardly moved. The valence-band top and the gap of 5.60 eV are HSE06's by our DFT code for the crystal's own cell, whose atoms were relaxed likewise, but on a k-mesh and with its symmetry kept. That hardly changed the gap.", "At each structure's end our DFT code searched for a lower electronic state, with the net spin free. The atoms were held in that search, so it can miss a state that is lower only once they have moved. For the states that count it found none more than 0.03 eV lower.", "With r²SCAN, VASP also relaxed the states that are stable or nearly so in a larger supercell, of 156 atoms whose images lie 12.3 Å apart, and corrected them likewise. That changed their energies by −0.17 eV at +3, −0.04 eV at +2, +0.20 eV at +1, +0.30 eV at 0, +0.45 eV at −1 and +0.63 eV at −2. HSE06 wasn't run in that cell, and its energies at those charges are given the same changes. A still larger cell might move a level by up to as much again, either way. Any other charge takes the change of the nearest one that was repeated.", "As the Fermi level rises through the gap, the defect's charge goes from +3 to +2, then +1, then 0, then −1, then −2. (+3/+2) lies 0.43 eV above the valence-band top and 5.17 eV below the conduction-band bottom. (+2/+1) lies 3.44 eV above the valence-band top and 2.15 eV below the conduction-band bottom. (+1/0) lies 3.76 eV above the valence-band top and 1.84 eV below the conduction-band bottom. (0/−1) lies 4.23 eV above the valence-band top and 1.37 eV below the conduction-band bottom. (−1/−2) lies 4.93 eV above the valence-band top and 0.67 eV below the conduction-band bottom.", "Counting from the valence-band top, the study from r²SCAN's energies, in the same gap, has (+3/+2) at 0.71 eV; (+2/+1) at 3.49 eV; (+1/0) at 3.78 eV; (0/−1) at 4.24 eV; (−1/−2) at 4.97 eV.", "At a charge of +2, it has 6 N at 2.14 to 2.18 Å and 5 Al at 2.23 to 2.60 Å. At a charge of +3, with one unpaired electron and 63% of the atoms' spin on one Ru, it has 6 N at 2.00 to 2.29 Å and 3 Al at 2.30 to 2.39 Å, and one Al atom has moved 0.9 Å away from it. At a charge of +1, with one unpaired electron and 70% of the atoms' spin on one Ru, it has 6 N at 2.22 to 2.62 Å and 6 Al at 2.31 to 2.71 Å, and one Al atom has moved 0.9 Å away from it. At a charge of 0, with two unpaired electrons and 71% of the atoms' spin on one Ru, it has 5 N at 2.17 to 2.40 Å and 5 Al at 2.25 to 2.44 Å, and one Al atom has moved 0.9 Å away from it. At a charge of −1, with one unpaired electron and 67% of the atoms' spin on one Ru, it has 3 N at 1.95 to 2.37 Å and 2 Al at 2.15 to 2.38 Å, and one Al atom has moved 1.1 Å away from it.", "The defect's own relaxation in HSE06 gained 0.04 eV at +4, 0.03 eV at +3, 0.01 eV at +2, 0.03 eV at +1, 0.02 eV at 0, 0.01 eV at −1, 0.03 eV at −2, 0.03 eV at −3 and 0.03 eV at −4.", "At a charge of +1 the defect can capture a hole from the valence-band top, which frees 3.44 eV. The atoms then move, by 6.4 amu^½ Å in mass-weighted distance, and give 1.33 eV to phonons, so the emission peaks at 2.11 eV. That relaxation includes its change of −0.10 eV from the first supercell to the larger one in r²SCAN, since that cell changed the two charges' energies unequally. Of the first supercell's 1.43 eV, 0.21 eV is the correction for the cell's size, mostly for the ions' polarisation beyond it. The motion and its forces are only those within the cell. Any error in HSE06's gap passes into these energies. So this capture's relaxation probably includes a step from one well to another, which one pair of parabolas doesn't describe, and no phonon energy, Huang–Rhys factor, barrier or width is given. This isn't the light of a transition within Ru's own d or f shells, which wasn't calculated. This hybrid's light, as it's calculated here, wasn't checked against measurement.", "Where Ru has a partly filled d or f shell, its levels are less sure, since its starting structures and spins come from semilocal functionals, and a hybrid too can misplace such a shell.", "HSE06 often makes so wide a gap too narrow, by a few tenths of an eV or, in the widest, by over 2 eV, so levels may lie further from one edge or both than is given, and one just inside the true gap may be missed."], "on DD-RSH-CAM": ["Our DFT code then relaxed the perfect cell and ten of the defect's structures in DD-RSH-CAM, on the same lattice. The perfect cell's atoms hardly moved. The valence-band top and the gap of 6.40 eV are DD-RSH-CAM's by our DFT code for the crystal's own cell, whose atoms were relaxed likewise, but on a k-mesh and with its symmetry kept. That hardly changed the gap. DD-RSH-CAM's share of exact exchange falls from 100% at short range to 24% at long range, which is the inverse of the crystal's electronic permittivity, and is half way between at 0.3 Å.", "At each structure's end our DFT code searched for a lower electronic state, with the net spin free. The atoms were held in that search, so it can miss a state that is lower only once they have moved. For the states that count it found none more than 0.03 eV lower.", "With r²SCAN, VASP also relaxed the states that are stable or nearly so in a larger supercell, of 156 atoms whose images lie 12.3 Å apart, and corrected them likewise. That changed their energies by −0.17 eV at +3, −0.04 eV at +2, +0.20 eV at +1, +0.30 eV at 0, +0.45 eV at −1 and +0.63 eV at −2. DD-RSH-CAM wasn't run in that cell, and its energies at those charges are given the same changes. A still larger cell might move a level by up to as much again, either way. Any other charge takes the change of the nearest one that was repeated.", "As the Fermi level rises through the gap, the defect's charge goes from +3 to +2, then +1, then 0, then −1, then −2. (+3/+2) lies 0.94 eV above the valence-band top and 5.46 eV below the conduction-band bottom. (+2/+1) lies 3.89 eV above the valence-band top and 2.51 eV below the conduction-band bottom. (+1/0) lies 4.32 eV above the valence-band top and 2.07 eV below the conduction-band bottom. (0/−1) lies 5.17 eV above the valence-band top and 1.23 eV below the conduction-band bottom. (−1/−2) lies 5.66 eV above the valence-band top and 0.73 eV below the conduction-band bottom.", "Counting from the valence-band top, the study from r²SCAN's energies, in HSE06's gap of 5.6 eV, has (+3/+2) at 0.71 eV; (+2/+1) at 3.49 eV; (+1/0) at 3.78 eV; (0/−1) at 4.24 eV; (−1/−2) at 4.97 eV. That puts (+3/+2) 4.89 eV, (+2/+1) 2.11 eV, (+1/0) 1.81 eV, (0/−1) 1.36 eV and (−1/−2) 0.63 eV below HSE06's conduction-band bottom.", "At a charge of +2, it has 6 N at 2.13 to 2.18 Å and 5 Al at 2.22 to 2.60 Å. At a charge of +3, with one unpaired electron and 69% of the atoms' spin on one Ru, it has 6 N at 2.00 to 2.29 Å and 3 Al at 2.30 to 2.39 Å, and one Al atom has moved 0.9 Å away from it. At a charge of +1, with one unpaired electron and 74% of the atoms' spin on one Ru, it has 6 N at 2.22 to 2.60 Å and 6 Al at 2.31 to 2.70 Å, and one Al atom has moved 0.8 Å away from it. At a charge of 0, with two unpaired electrons and 75% of the atoms' spin on one Ru, it has 5 N at 2.19 to 2.39 Å and 5 Al at 2.25 to 2.43 Å, and one Al atom has moved 0.9 Å away from it. At a charge of −1, with one unpaired electron and 71% of the atoms' spin on one Ru, it has 2 N at 1.95 to 2.28 Å and 2 Al at 2.14 to 2.36 Å, and one Al atom has moved 1.1 Å away from it.", "At a charge of −4 it can rearrange, but the best such structure that was found misses being stable by 0.78 eV where it comes nearest: it has 3 N at 2.25 to 2.29 Å and 6 Al at 2.27 to 2.39 Å, and 3 N atoms have moved 0.8 to 0.9 Å off their sites.", "The defect's own relaxation in DD-RSH-CAM gained 0.08 eV at +4, 0.05 eV at +3, 0.02 eV at +2, 0.08 eV at +1, 0.05 eV at 0, 0.03 eV at −1, 0.05 eV at −2, 0.04 eV at −3 and 0.04 eV at −4.", "At a charge of +1 the defect can capture a hole from the valence-band top, which frees 3.89 eV. The atoms then move, by 6.5 amu^½ Å in mass-weighted distance, and give 1.39 eV to phonons, so the emission peaks at 2.50 eV. That relaxation includes its change of −0.10 eV from the first supercell to the larger one in r²SCAN, since that cell changed the two charges' energies unequally. Of the first supercell's 1.49 eV, 0.22 eV is the correction for the cell's size, mostly for the ions' polarisation beyond it. The motion and its forces are only those within the cell. Any error in DD-RSH-CAM's gap passes into these energies. So this capture's relaxation probably includes a step from one well to another, which one pair of parabolas doesn't describe, and no phonon energy, Huang–Rhys factor, barrier or width is given. This isn't the light of a transition within Ru's own d or f shells, which wasn't calculated. This hybrid's light, as it's calculated here, wasn't checked against measurement.", "Where Ru has a partly filled d or f shell, its levels are less sure, since its starting structures and spins come from semilocal functionals, and a hybrid too can misplace such a shell."]}, "run_times": ["HSE06 single point, with a search for lower states, in our DFT code (64 atoms): 76 s on 8 vCPUs (AMD EPYC).", "HSE06 relaxation, with a search for lower states, in our DFT code, 2 runs (64 to 65 atoms): 37 to 246 s each on 8 vCPUs (AMD EPYC, Intel Xeon).", "HSE06 band edges of the host in our DFT code, 2 runs (4 atoms): 5 to 7 s each on 16 vCPUs (AMD EPYC, Intel Xeon).", "HSE06 relaxation of the host's own cell in our DFT code (4 atoms): 16 s on 8 vCPUs (Intel Xeon).", "HSE06 relaxation, with a search for lower states, in our DFT code, 10 runs (65 atoms): 10 to 26 s each on one H200.", "DD-RSH-CAM single point, with a search for lower states, in our DFT code (64 atoms): 127 s on 8 vCPUs (AMD EPYC).", "DD-RSH-CAM relaxation, with a search for lower states, in our DFT code, 2 runs (64 to 65 atoms): 60 to 220 s each on 8 vCPUs (AMD EPYC).", "DD-RSH-CAM band edges of the host in our DFT code (4 atoms): 6 s on 16 vCPUs (AMD EPYC).", "DD-RSH-CAM relaxation of the host's own cell in our DFT code (4 atoms): 20 s on 8 vCPUs (Intel Xeon).", "DD-RSH-CAM relaxation, with a search for lower states, in our DFT code, 10 runs (65 atoms): 21 to 39 s each on one H200.", "HSE06 single point, with a search for lower states, in our DFT code (65 atoms): 8 s on one H200.", "DD-RSH-CAM single point, with a search for lower states, in our DFT code (65 atoms): 10 s on one H200.", "HSE06 single point of a reference in our DFT code (2 atoms): 31 s on 8 vCPUs (AMD EPYC).", "r²SCAN single point, with a search for lower states, in our DFT code, 7 runs (64 to 65 atoms): 21 to 93 s each on 8 vCPUs (AMD EPYC, Intel Xeon).", "r²SCAN single point of a reference in our DFT code (2 atoms): 7 s on 8 vCPUs (AMD EPYC).", "G₀W₀ of the host in our DFT code (4 atoms): 4 s on 16 vCPUs (AMD EPYC).", "G₀W₀ of a doped supercell in our DFT code, 2 runs (65 atoms): 18 to 19 s each on 16 vCPUs (AMD EPYC)."]}